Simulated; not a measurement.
{"formula": "Cs2AgSbBr6", "space_group": "Fm-3m", "property": "electric field gradients and quadrupole couplings", "method": {"name": "r²SCAN+rVV10", "program": "dft", "known_error": "In our tests on 74 crystals, 83 quadrupole couplings of various elements lay typically 10% from the measured ones, and within 25% four times in five, though small ones can be far off."}, "notes": ["The gradients are for atoms at rest. Vzz is the tensor's principal value of largest size. A coupling is the size of eQVzz/h, for the isotope's tabulated quadrupole moment Q (Stone, IAEA, INDC(NDS)-0833, 2021).", "Spin–orbit coupling is left out, which can move the gradients at and beside Sb. In our tests it moved some heavy elements' by next to nothing, and Bi's in Bi₂Se₃ by over half.", "The remaining notes are on the crystal's structure and ground state.", "r²SCAN+rVV10 puts Cu's and Ag's filled d levels too high, so such a compound's gap is typically 1 to 2 eV too narrow, and can close."], "structure": {"cell": {"a": 11.132}, "sites": [["Cs", "8c", 0.25, 0.25, 0.25], ["Ag", "4a", 0, 0, 0], ["Sb", "4b", 0.5, 0.5, 0.5], ["Br", "24e", 0.2496, 0, 0]], "relaxed_in": "r²SCAN+rVV10", "starting_structure": "a calculated one from the Materials Project"}, "values": {"sites": {"Cs": {"Vzz_1e21_V_per_m2": 0.0}, "Ag": {"Vzz_1e21_V_per_m2": 0.0}, "Sb": {"Vzz_1e21_V_per_m2": 0.0}, "Br": {"Vzz_1e21_V_per_m2": 30.3, "asymmetry": 0.0, "Vzz_axis": "along ⟨100⟩ (along its bonds to Ag and Sb)", "isotope": "79Br", "quadrupole_coupling_size_MHz": 226, "highest_NQR_line_MHz": 113}}}, "ground_state": {"method": "r²SCAN+rVV10", "program": "dft", "energy_above_hull_meV_per_atom": 0, "magnetic_order": "none"}, "notes_on_the_results": {"notes": ["Among the atoms of Br, Vzz lies along 3 different directions.", "By Löwdin's projections, Br's p orbital along the axis of Vzz holds 1.63 electrons, and the two across it 1.89 each on average. These counts move charge from anions to cations, so they compare only between sites with like neighbours, and to about 0.03 electron. In our tests such counts followed large changes of a gradient, but not always those of about 10%."]}, "run_times": {"this_property": ["r²SCAN+rVV10 single point with electric field gradients (10 atoms, 5×5×5 k-mesh): 16 s on 4 vCPUs (Intel Xeon).", "r²SCAN+rVV10 single point (10 atoms, 5×5×5 k-mesh): 19 s on 4 vCPUs (Intel Xeon).", "Together these used 2.3 vCPU-minutes."]}}